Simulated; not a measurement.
{"material": "amorphous SiO₂/largely crystalline HfO₂ with an oxide layer of 75% Sr and 25% Al", "family": "dipole layers between amorphous silica and largely crystalline hafnia", "design": {"dopant": "Al", "codopant": "Sr", "share": 75}, "added_cations_1e14_per_cm2": {"Al": 1.81, "Sr": 5.44}, "method": "Learned potentials made this structure. NEP89 quenched the two films, and PET-MAD relaxed them, and then, with every mass set to 25 u, melted the middle of the stack at 5000 K, held it at 3200 K for 4.5 ps, cooled it to 1400 K in 9 ps and then to 100 K, and relaxed it. r²SCAN at 500 eV (PAW, Γ point, dipole correction) then relaxed it for up to 12 steps, towards 0.12 eV/Å. Atoms tagged 0 stayed where the potentials put them, and those tagged 2 moved as one body. The undoped stacks' and crystalline oxides' values were calculated beforehand in the DFT code, with the same PAW files. A threshold shift is the vacuum step of a blank, which is the same stack with a layer of HfO₂, less this stack's.", "check_against_measurements": "This method missed its check: for six elements, differences between mean shifts were 0.32 V off, where 0.25 was allowed and predicting no change gives 0.44. That supports a large change's direction, and not its size. The other quantities are unchecked. Measured with Al alone, in other stacks: +40 mV for each 10¹⁴/cm² (Suarez-Segovia et al., IEEE Electron Device Letters), and +0.12 V for 0.56 nm of its oxide (Zheng et al., IEEE Transactions on Electron Devices, 2022). Measured with Sr alone, in other stacks: the most negative of five caps of unknown dose (Kirsch et al., Applied Physics Letters, 2008), whose shifts were 0.25 to 0.6 V in size (Sivasubramani et al., VLSI Symposium 2007).", "limits": "There is no silicon channel, gate metal or fixed charge, and the layer was put at the interface by hand. The potentials have no explicit long-range electrostatics. PET-MAD's energies favour large dipoles more than r²SCAN's do, so it probably exaggerates differences between layers. The slab's free faces can set its gap. The melt's height is fixed by an assumed volume for each oxide, which the added thickness mostly repeats.", "note": "This is one small glass. Its step scatters from glass to glass by 0.6 to 1.2 V, depending on the layer, so only the mean of many is a prediction. A state's shares are as the DFT code divides it among the atoms, and another division would give other shares.", "zero_of_the_shifts": "The blank only adds HfO₂ to HfO₂, which should shift nothing, yet its vacuum step lies 0.26 ± 0.05 V from that of the stack with no layer, for an unknown cause. So the zero of these shifts is unsure by about that much, and those from the blank were mostly more negative than the measured ones.", "threshold_shift_of_all_cells_V": {"mean": -0.864, "standard_error": 0.083, "cells": 128, "mean_from_the_stack_with_no_layer": -0.599}, "r2SCAN": {"vacuum_step_hafnia_less_silica_eV": -1.632, "slab_gap_eV": 3.675, "highest_filled_state_shares": {"Si": 0.04, "O": 0.94, "Hf": 0.0, "Sr": 0.02, "Al": 0.0}, "lowest_empty_state_shares": {"Si": 0.0, "O": 0.4, "Hf": 0.6, "Sr": 0.0, "Al": 0.0}, "threshold_shift_V": -0.451, "largest_force_left_eV_per_angstrom": 0.561, "dopants": {"Al": {"effective_coordination_number": 4.38, "oxygen_bond_angstrom": 1.798, "share_of_its_oxygens_on_Si": 0.5, "share_of_its_oxygens_on_Hf": 0.5}, "Sr": {"effective_coordination_number": 4.76, "oxygen_bond_angstrom": 2.472, "share_of_its_oxygens_on_Si": 0.65, "share_of_its_oxygens_on_Hf": 0.46}}, "Si_O_Si_bridges": 41, "oxygens_on_one_Si": 14, "O_O_bonds": 0}, "structure_from_the_learned_potentials": {"cell_angstrom": [10.5, 10.5, 29.0], "elements": "Si Si Si O O Si O Si O O O O O Si O Si O Si O O O Si O O Si O O O O O Si Si Si O Si Si O Si O O O O Si O Si O O O O O Si Si O O O Si Si O O O Si O O Si O O O O O O O O Hf O O O Hf O O O O O O O O O O O Hf Hf O O O O Hf O Hf Hf Hf Hf Hf O O O O Hf O Hf O Hf Hf O O O O Hf O O Hf O Hf Hf Hf O O Hf Hf O Hf Hf O O O O Hf O O O O O O O O O Sr O O Sr Al O Sr O O Sr Al O O O O Sr Sr", "tags": "10000010011110101010001000001111110011000001101000111111111011110110100012221221221222211111122111212121121212221121112221122111221221211122122111111111111111111", "positions_angstrom": [[5.335, 5.832, 11.686], [4.351, 6.326, 8.925], [2.448, 8.462, 8.076], [2.838, 4.144, 6.236], [7.627, 9.33, 5.378], [5.653, 1.527, 7.825], [5.163, 0.72, 9.101], [7.677, 0.293, 6.072], [6.146, 0.677, 6.506], [10.226, 5.594, 13.326], [7.383, 9.429, 10.968], [4.084, 6.016, 10.545], [1.492, 10.17, 11.655], [7.079, 5.138, 6.178], [7.436, 1.421, 12.132], [1.261, 4.443, 6.486], [6.416, 4.763, 11.306], [0.442, 7.311, 6.427], [3.945, 10.205, 11.102], [1.574, 8.473, 6.692], [0.241, 3.421, 5.684], [9.214, 2.897, 6.001], [0.367, 8.119, 12.65], [8.537, 1.519, 5.342], [8.112, 7.9, 6.008], [5.745, 7.101, 8.766], [7.882, 7.853, 7.629], [10.353, 6.924, 7.877], [10.492, 6.316, 10.69], [7.299, 2.83, 15.031], [0.139, 9.356, 11.576], [8.159, 0.362, 11.235], [7.414, 7.845, 11.288], [9.968, 8.758, 10.206], [7.291, 6.694, 8.618], [4.309, 4.074, 6.914], [6.887, 0.031, 14.834], [6.297, 1.542, 15.022], [3.362, 9.729, 8.424], [4.557, 2.524, 7.227], [8.149, 4.062, 5.617], [8.451, 0.153, 7.49], [8.473, 1.536, 8.359], [9.48, 10.34, 12.152], [3.672, 0.356, 9.608], [7.405, 5.312, 7.77], [1.604, 8.076, 9.408], [3.285, 7.091, 7.99], [7.002, 2.208, 8.428], [9.685, 7.836, 5.574], [2.951, 10.31, 12.365], [10.032, 6.734, 12.265], [7.958, 6.912, 10.041], [4.596, 4.947, 15.889], [9.801, 2.728, 14.159], [8.882, 2.908, 15.446], [3.55, 2.113, 14.291], [8.841, 1.089, 9.898], [9.273, 1.531, 16.301], [4.376, 4.826, 8.349], [3.822, 5.157, 14.493], [5.956, 7.359, 11.795], [2.992, 3.71, 14.21], [0.126, 7.422, 9.443], [0.984, 4.418, 8.105], [2.677, 1.572, 9.675], [2.85, 1.303, 13.084], [9.368, 2.627, 7.599], [9.226, 4.342, 16.19], [7.318, 6.586, 5.444], [1.026, 5.926, 5.848], [5.529, 4.662, 5.989], [1.065, 9.933, 19.572], [3.761, 6.47, 21.836], [6.248, 1.224, 23.595], [3.761, 9.97, 21.837], [6.525, 2.947, 19.542], [6.29, 6.471, 21.638], [1.043, 6.466, 21.659], [5.192, 3.136, 18.038], [6.247, 4.722, 23.592], [3.448, 1.216, 23.656], [2.342, 0.986, 19.039], [8.688, 8.218, 23.658], [1.002, 4.717, 23.615], [6.248, 8.227, 23.588], [9.017, 2.963, 21.844], [7.65, 4.756, 19.822], [6.296, 9.874, 19.463], [3.718, 8.063, 17.84], [5.088, 1.247, 19.84], [10.427, 4.75, 19.978], [7.306, 9.56, 17.567], [6.29, 9.977, 21.634], [2.299, 6.468, 23.238], [10.402, 8.162, 19.97], [1.257, 6.457, 19.485], [9.09, 4.725, 18.352], [10.135, 1.215, 22.138], [9.175, 1.354, 18.357], [7.54, 9.968, 23.223], [2.357, 8.388, 19.296], [1.044, 9.968, 21.658], [4.738, 9.915, 17.915], [4.781, 5.463, 13.208], [2.299, 2.966, 23.238], [5.124, 8.376, 15.737], [10.132, 4.715, 22.141], [5.131, 4.774, 19.972], [7.54, 6.468, 23.225], [2.299, 9.968, 23.239], [9.017, 9.966, 21.842], [7.645, 8.256, 19.673], [5.65, 1.16, 16.483], [6.292, 2.966, 21.636], [1.423, 2.966, 19.546], [2.466, 4.731, 19.796], [7.616, 1.027, 19.59], [7.54, 2.965, 23.224], [3.448, 8.218, 23.655], [4.879, 4.72, 22.119], [3.943, 4.801, 18.266], [6.52, 6.522, 19.555], [1.045, 2.962, 21.656], [3.763, 2.969, 21.84], [9.003, 8.181, 18.039], [4.011, 1.503, 17.809], [5.171, 6.534, 17.979], [4.878, 8.221, 22.117], [4.88, 1.22, 22.118], [3.29, 9.234, 13.501], [1.004, 8.219, 23.616], [8.686, 4.715, 23.656], [2.533, 8.564, 16.312], [10.133, 8.218, 22.14], [7.84, 6.372, 17.893], [10.452, 1.262, 20.031], [9.169, 8.118, 16.048], [1.004, 1.219, 23.615], [8.69, 1.214, 23.657], [7.956, 3.005, 18.098], [9.018, 6.467, 21.846], [3.446, 4.719, 23.653], [5.096, 8.209, 19.97], [6.65, 6.32, 15.804], [10.14, 9.996, 18.106], [10.383, 6.448, 17.981], [2.197, 3.773, 9.86], [6.009, 9.838, 16.372], [2.692, 3.174, 17.846], [8.22, 3.589, 12.286], [2.572, 6.281, 17.832], [2.912, 6.513, 14.593], [1.152, 2.965, 15.918], [3.506, 8.232, 14.882], [3.135, 1.565, 15.769], [8.492, 7.352, 12.41], [0.021, 2.998, 18.142], [5.136, 2.066, 14.041], [9.228, 10.107, 14.658], [0.544, 6.69, 15.522]]}, "structure_after_r2SCAN": {"cell_angstrom": [10.5, 10.5, 29.0], "elements": "Si Si Si O O Si O Si O O O O O Si O Si O Si O O O Si O O Si O O O O O Si Si Si O Si Si O Si O O O O Si O Si O O O O O Si Si O O O Si Si O O O Si O O Si O O O O O O O O Hf O O O Hf O O O O O O O O O O O Hf Hf O O O O Hf O Hf Hf Hf Hf Hf O O O O Hf O Hf O Hf Hf O O O O Hf O O Hf O Hf Hf Hf O O Hf Hf O Hf Hf O O O O Hf O O O O O O O O O Sr O O Sr Al O Sr O O Sr Al O O O O Sr Sr", "tags": "10000010011110101010001000001111110011000001101000111111111011110110100012221221221222211111122111212121121212221121112221122111221221211122122111111111111111111", "positions_angstrom": [[5.088, 5.978, 11.66], [4.351, 6.326, 8.925], [2.448, 8.462, 8.076], [2.838, 4.144, 6.236], [7.627, 9.33, 5.378], [5.653, 1.527, 7.825], [5.163, 0.724, 9.096], [7.677, 0.293, 6.072], [6.146, 0.677, 6.506], [10.427, 5.976, 13.511], [7.298, 9.295, 10.754], [3.915, 6.246, 10.507], [1.096, 10.466, 10.988], [7.079, 5.138, 6.178], [7.146, 1.271, 11.925], [1.261, 4.443, 6.486], [5.901, 4.73, 11.2], [0.442, 7.311, 6.427], [3.645, 10.658, 11.028], [1.574, 8.473, 6.692], [0.241, 3.421, 5.684], [9.214, 2.897, 6.001], [0.401, 8.314, 12.398], [8.537, 1.519, 5.342], [8.112, 7.9, 6.008], [5.745, 7.101, 8.766], [7.882, 7.853, 7.629], [10.353, 6.924, 7.877], [10.54, 6.317, 10.698], [6.17, 3.492, 14.371], [-0.054, 9.449, 11.325], [7.979, 0.25, 11.084], [7.447, 7.755, 11.241], [9.796, 8.694, 10.025], [7.291, 6.694, 8.618], [4.309, 4.074, 6.914], [5.909, 0.713, 14.293], [5.237, 2.181, 14.353], [3.362, 9.729, 8.424], [4.557, 2.524, 7.227], [8.149, 4.062, 5.617], [8.451, 0.153, 7.49], [8.473, 1.536, 8.359], [9.255, 10.287, 12.047], [3.587, 0.508, 9.43], [7.405, 5.312, 7.77], [1.58, 8.109, 9.407], [3.285, 7.091, 7.99], [7.002, 2.208, 8.428], [9.685, 7.836, 5.574], [2.337, 10.974, 11.912], [10.143, 6.852, 12.243], [7.923, 6.696, 10.069], [3.393, 5.437, 15.499], [8.679, 3.6, 13.429], [7.743, 3.686, 14.73], [2.569, 2.84, 13.532], [8.785, 1.111, 9.894], [8.203, 2.345, 15.588], [4.376, 4.826, 8.349], [3.039, 5.799, 13.996], [6.011, 7.333, 11.853], [2.249, 4.466, 13.313], [0.135, 7.402, 9.417], [0.984, 4.418, 8.105], [2.648, 1.739, 9.228], [1.9, 2.067, 12.243], [9.368, 2.627, 7.599], [7.963, 5.115, 15.504], [7.318, 6.586, 5.444], [1.026, 5.926, 5.848], [5.529, 4.662, 5.989], [-0.026, 10.667, 18.893], [2.636, 7.189, 21.163], [5.123, 1.943, 22.922], [2.636, 10.689, 21.164], [5.409, 3.634, 18.9], [5.166, 7.19, 20.965], [-0.082, 7.185, 20.986], [4.033, 3.758, 17.443], [5.122, 5.441, 22.919], [2.324, 1.935, 22.983], [1.249, 1.666, 18.335], [7.563, 8.937, 22.985], [-0.122, 5.436, 22.942], [5.123, 8.946, 22.915], [7.892, 3.682, 21.17], [6.55, 5.449, 19.156], [5.238, 10.678, 18.849], [2.752, 8.772, 17.408], [4.0, 1.931, 19.251], [9.303, 5.44, 19.31], [6.419, 10.558, 17.003], [5.165, 10.696, 20.961], [1.175, 7.186, 22.566], [9.256, 8.902, 19.287], [0.16, 7.146, 18.846], [7.971, 5.414, 17.674], [9.01, 1.934, 21.465], [8.04, 2.041, 17.635], [6.416, 10.687, 22.55], [1.236, 9.08, 18.706], [-0.08, 10.687, 20.984], [3.767, 10.63, 17.293], [4.464, 5.903, 13.162], [1.174, 3.685, 22.565], [4.41, 9.053, 15.187], [9.007, 5.434, 21.468], [4.03, 5.477, 19.315], [6.416, 7.187, 22.552], [1.175, 10.686, 22.566], [7.892, 10.685, 21.168], [6.501, 8.98, 19.0], [4.464, 1.858, 15.761], [5.167, 3.685, 20.962], [0.268, 3.677, 18.831], [1.327, 5.423, 19.124], [6.551, 1.794, 19.014], [6.415, 3.684, 22.551], [2.323, 8.936, 22.982], [3.754, 5.439, 21.446], [2.834, 5.48, 17.608], [5.431, 7.196, 18.893], [-0.08, 3.681, 20.983], [2.638, 3.688, 21.166], [7.923, 8.904, 17.459], [2.829, 2.227, 17.034], [4.087, 7.21, 17.36], [3.753, 8.94, 21.444], [3.755, 1.939, 21.445], [2.486, 10.22, 13.291], [-0.121, 8.938, 22.942], [7.562, 5.434, 22.983], [1.754, 9.3, 15.745], [9.008, 8.937, 21.468], [6.765, 7.105, 17.274], [9.33, 1.975, 19.327], [8.072, 8.769, 15.465], [-0.121, 1.938, 22.942], [7.565, 1.933, 22.984], [6.821, 3.692, 17.434], [7.893, 7.186, 21.173], [2.322, 5.438, 22.98], [3.97, 8.942, 19.303], [5.972, 7.06, 15.0], [9.129, 10.71, 17.364], [9.31, 7.147, 17.348], [2.144, 3.816, 9.937], [5.064, 10.581, 15.812], [1.536, 3.881, 17.149], [7.736, 3.439, 11.235], [1.488, 7.033, 17.201], [2.412, 7.276, 13.935], [0.092, 4.124, 15.015], [2.831, 8.95, 14.389], [1.995, 2.425, 14.985], [8.561, 7.378, 12.353], [-1.113, 3.728, 17.413], [4.127, 2.548, 13.248], [8.229, 10.846, 14.235], [-0.081, 7.792, 15.234]]}, "run_times": ["melt and quench of 2 cells with the learned potential PET-MAD, 64 runs (161 atoms): 2,512 to 5,317 s each on 4 vCPUs (AMD EPYC, Intel Xeon).", "r²SCAN relaxation, 128 runs (161 atoms): 124 to 1,238 s each on 16 vCPUs (AMD EPYC, Intel Xeon).", "HSE06 single point, 4 runs (161 atoms): 548 to 778 s each on 16 vCPUs (AMD EPYC, Intel Xeon)."]}